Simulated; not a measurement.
{"formula": "PdIrSe4", "space_group": "P2/m", "property": "relaxed structure and formation energy", "method": {"name": "r²SCAN+rVV10", "program": "dft", "known_error": "On layered crystals in our tests, it missed measured formation enthalpies by 0.08 eV per atom and volumes by 1.9% on average. Its competing phases and elements may have used one too. Put on one zero, their energies agreed within 0.13 meV per atom in nine of ten, but about one magnetic run in fifty ended in another state."}, "notes": ["A learned potential took the relaxation's first steps, and DFT finished it. No distortion of lower symmetry was looked for, except any that an order of spins or orbitals brings, so the crystal may be unstable against one.", "The values with spin–orbit coupling rest on a further run, with no atom moved. All the others leave it out.", "The hull is built from a list of measured and predicted phases of these elements, in the same method. Most of those were relaxed by a learned potential and then loosely by DFT, which in a few left the potential's cell as it was.", "In our tests the cohesive energies of 22 transition metals missed by 0.4 eV per atom on average, and a compound carries its elements' errors in proportion.", "The states at the Fermi level are averaged over about 0.1 eV.", "A label such as Se1 counts that element's sites, in the structure's order.", "The formation energy is relative to fcc Pd (ferromagnetic in r²SCAN+rVV10, unlike the real metal; the moments lower that metal by about 10 meV per Pd atom), fcc Ir and trigonal Se.", "Our list of phases has no other structure of this formula, so none was compared."], "structure": {"cell": {"a": 4.973, "b": 3.723, "c": 6.447, "beta": 92.32}, "sites": [["Pd", "1a", 0, 0, 0], ["Ir", "1f", 0, 0.5, 0.5], ["Se", "2m", 0.2661, 0, 0.3563], ["Se", "2n", 0.2516, 0.5, 0.8377]], "relaxed_in": "r²SCAN+rVV10", "before_relaxation": {"source": "a calculated one from the Alexandria database", "space_group": "P2/m", "cell": {"a": 5.047, "b": 3.782, "c": 6.555, "beta": 93.37}, "sites": [["Pd", "1a", 0, 0, 0], ["Ir", "1f", 0, 0.5, 0.5], ["Se", "2m", 0.2639, 0, 0.3633], ["Se", "2n", 0.2447, 0.5, 0.8413]]}}, "values": {"formation_energy_eV_per_atom": -0.354, "energy_above_hull_meV_per_atom": 15, "cohesive_energy_eV_per_atom": 4.16, "band_gap_eV": 0.0, "states_at_fermi_level_per_eV_per_atom": 0.28, "unenhanced_sommerfeld_coefficient_mJ_per_K2_per_mol_of_atoms": 0.67, "density_g_per_cm3": 8.56, "volume_Å3_per_atom": 19.88, "magnetic_order": "none", "formation_energy_with_spin_orbit_eV_per_atom": -0.355, "band_gap_with_spin_orbit_eV": 0.0, "states_at_fermi_level_with_spin_orbit_per_eV_per_atom": 0.29, "dimensions_of_bonding": 2, "is_polar": false, "nearest_neighbours_Å": {"Ir–Se": 2.47, "Pd–Se": 2.5}, "neighbours": {"Pd": "6 Se (4 at 2.50 and 2 at 2.60 Å) [PdSe₆ octahedron, angles 83 to 97°]", "Ir": "6 Se (2 at 2.47 and 4 at 2.48 Å) [IrSe₆ octahedron, angles 83 to 97°]", "Se1": "2 Ir at 2.48 Å, 1 Pd at 2.60 Å and 1 Se at 2.91 Å", "Se2": "1 Ir at 2.47 Å and 2 Pd at 2.50 Å"}, "shortest_distances_of_other_pairs_Å": {"Pd–Ir": 3.72, "Pd–Pd": 3.72, "Ir–Ir": 3.72}, "lowest_mixture_of_other_formulas": [{"formula": "IrSe2", "space_group": "Pnma", "share_of_atoms": 0.5, "formation_energy_eV_per_atom": -0.414, "structure_is_from": "the Materials Project"}, {"formula": "PdSe2", "space_group": "P-3m1", "share_of_atoms": 0.5, "formation_energy_eV_per_atom": -0.323, "structure_is_by_analogy": true}], "energy_above_that_mixture_meV_per_atom": 15}, "notes_on_the_results": {"notes": ["Through its 6 Se, Pd shares edges with 2 Pd and 4 Ir. Through its 6 Se, Ir shares edges with 4 Pd and 2 Ir.", "The strongest bonds, judged by their lengths, form layers, and the shortest contact between those is Se–Se at 2.91 Å.", "The PdSe₂ in the mixture lies 9 meV per atom below a measured form, which is in space group Pbca (COD 1539273).", "No lower state came from starting with parallel or opposed spins."]}, "run_times": {"relaxation_and_ground_state": ["The learned potential PET-MAD, first guess at the structure, which DFT may not use (6 atoms): 10 s on 4 vCPUs (Intel Xeon).", "r²SCAN+rVV10 single point, 4 runs (6 atoms): from 9 s (288 k-points, light settings) to 13 s (72 k-points, spin-polarised) on 4 vCPUs (AMD EPYC), summing to 42 s.", "r²SCAN+rVV10 single point, 8 runs (spin-polarised, light settings): from 7 s (6 atoms, 280 k-points) to 19 s (12 atoms, 140 k-points) on 16 vCPUs, summing to 90 s.", "r²SCAN+rVV10 relaxation, 3 runs (6 atoms): from 14 s (336 k-points, 8 steps) to 19 s (720 k-points, 6 steps) on 16 vCPUs (AMD EPYC), summing to 47 s.", "r²SCAN+rVV10 single point with band energies (6 atoms, 378 k-points, bands at 496 k-points): 10 s on 16 vCPUs (AMD EPYC).", "r²SCAN+rVV10 single point with density of states (6 atoms, 160 k-points, 1,280-point k-mesh for the density of states): 8 s on 16 vCPUs (AMD EPYC).", "r²SCAN+rVV10+SOC single point with density of states (6 atoms, 160 k-points, 1,280-point k-mesh for the density of states): 24 s on 16 vCPUs (AMD EPYC).", "Together these used 51 vCPU-minutes."]}}